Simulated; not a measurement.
{"formula": "C18H10ClN3O3", "space_group": "P-1", "property": "band gap", "method": {"name": "HSE06, without phonons or spin–orbit coupling, but for the values that name the coupling", "program": "dft", "known_error": ""}, "notes": ["Coordinates of k are in the reciprocal axes of the conventional cell."], "structure": {"cell": {"a": 7.391, "b": 8.433, "c": 12.601, "alpha": 72.03, "beta": 87.98, "gamma": 82.68}, "sites": [["C", "2i", 0.0376, 0.0099, 0.3429], ["C", "2i", 0.1604, 0.98, 0.1263], ["C", "2i", 0.1906, 0.2556, 0.2715], ["C", "2i", 0.2077, 0.453, 0.5242], ["C", "2i", 0.2142, 0.072, 0.3031], ["C", "2i", 0.2146, 0.4492, 0.635], ["C", "2i", 0.2735, 0.5824, 0.4403], ["C", "2i", 0.2916, 0.5742, 0.6622], ["C", "2i", 0.3027, 0.0007, 0.2078], ["C", "2i", 0.335, 0.7235, 0.9432], ["C", "2i", 0.3497, 0.7069, 0.4679], ["C", "2i", 0.3511, 0.1594, 0.0229], ["C", "2i", 0.3606, 0.7019, 0.5791], ["C", "2i", 0.4086, 0.677, 0.0501], ["C", "2i", 0.4162, 0.8285, 0.851], ["C", "2i", 0.4273, 0.8465, 0.3808], ["C", "2i", 0.4239, 0.115, 0.1303], ["C", "2i", 0.4321, 0.2631, 0.9318], ["H", "2i", 0.1175, 0.0946, 0.9546], ["H", "2i", 0.148, 0.3559, 0.5027], ["H", "2i", 0.1573, 0.3503, 0.6992], ["H", "2i", 0.2649, 0.5862, 0.354], ["H", "2i", 0.2963, 0.5728, 0.7483], ["H", "2i", 0.3391, 0.5968, 0.1192], ["H", "2i", 0.3539, 0.8652, 0.769], ["H", "2i", 0.3769, 0.2943, 0.8485], ["H", "2i", 0.422, 0.7989, 0.5996], ["H", "2i", 0.4258, 0.1565, 0.6091], ["O", "2i", 0.0386, 0.8903, 0.1533], ["O", "2i", 0.3505, 0.0107, 0.3857], ["O", "2i", 0.3866, 0.8436, 0.2719], ["N", "2i", 0.1004, 0.0344, 0.6235], ["N", "2i", 0.1732, 0.4, 0.2465], ["N", "2i", 0.197, 0.0793, 0.0235], ["Cl", "2i", 0.134, 0.6485, 0.925]], "relaxed_in": "r²SCAN+rVV10", "starting_structure": "a measured one from the Crystallography Open Database"}, "values": {"band_gap_eV": 3.63, "gap_type": "indirect", "valence_top_at": "zone-boundary point k = (0.5, 0, −0.5)", "conduction_bottom_at": "zone-boundary point k = (0.5, 0.5, 0)", "least_direct_gap_eV": 3.68, "least_direct_gap_at": "zone-boundary point k = (0.5, 0, −0.5)", "band_gap_with_spin_orbit_eV": 3.63}, "ground_state": {"method": "r²SCAN+rVV10", "program": "dft", "energy_above_hull_meV_per_atom": 366, "band_gap_eV": 2.81, "magnetic_order": "none"}, "notes_on_the_results": {"notes": ["Spin–orbit coupling doesn't change the gap in r²SCAN on this structure, and so is taken not to change HSE06's."]}, "run_times": {"this_property": ["HSE06 single point with band energies (70 atoms, 12 k-points, bands at 4 k-points): 41 s on 32 vCPUs (Intel Xeon).", "r²SCAN single point, 2 runs (70 atoms): 8 s (18 k-points) and 58 s (72 k-points) on 16 vCPUs.", "r²SCAN single point with band energies, 2 runs (70 atoms, 18 k-points): 23 s (bands at 30 k-points) and 28 s (bands at 96 k-points) on 16 vCPUs.", "r²SCAN+SOC single point with band energies (70 atoms, 18 k-points, with a search for the band edges over many further k-points): 55 s on 16 vCPUs (Intel Xeon).", "Together these used 68 vCPU-minutes.", "Of these, the runs added for a study of the band edges with spin–orbit coupling (methods run: r²SCAN, r²SCAN+SOC) used 46 vCPU-minutes.", "A calculation may also rest on runs that weren't added for it."]}}